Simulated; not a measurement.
{"formula": "CaBi2O5", "space_group": "Cmcm", "property": "surface energy and work function", "of": {"face": "(0 2 3)", "termination": "O, with O at 0.30 Å and O at 0.44 Å beneath it as cut"}, "method": {"name": "r²SCAN on a slab", "program": "dft", "known_error": "In our r²SCAN tests, work functions were 0.2 eV too low on average and up to 0.7 (37 faces of 16 crystals), and five elements' mean surface energies within 21% of measurement; compounds' are untested."}, "notes": ["The surface stress is rough: in our test on one face of a metal, it went from 0.8 to 1.9 N/m with the mesh and the thickness.", "The cut breaks 7.0 Bi–O (2.21 to 2.54 Å) and 4.6 Ca–O (2.28 to 2.50 Å) bonds per nm², for the two new faces together.", "The slab is bare and stoichiometric. A learned potential (PET-OMat) chose its cut and starting positions, from which r²SCAN relaxed it, with its middle held. A reconstruction may have been missed, and no other thickness was tried.", "The values leave out spin–orbit coupling."], "caution": "Some of these results are doubtful; see the notes after them.", "values": {"surface_energy_J_per_m2": 0.49, "work_function_eV": 4.81, "tensile_surface_stress_averaged_over_directions_N_per_m": 0.8, "outer_atoms_move_out_from_slab_middle_A": {"O": -0.07}}, "structure": {"cell": {"a": 4.268, "b": 11.043, "c": 11.552}, "sites": [["Ca", "4c", 0, 0.194, 0.25], ["Bi", "8f", 0, 0.1346, 0.5679], ["O", "4c", 0, 0.7906, 0.25], ["O", "8f", 0, 0.0527, 0.1064], ["O", "8f", 0, 0.316, 0.0679]], "relaxed_in": "r²SCAN", "starting_structure": "a calculated one from the Alexandria database", "slab": {"atoms": 64, "thickness_A": 12.6, "surface_cell": {"a": 4.27, "b": 20.31, "gamma": 84.0}}}, "ground_state": {"method": "r²SCAN", "program": "dft", "energy_above_hull_meV_per_atom": 84, "magnetic_order": "none"}, "notes_on_the_results": {"notes": ["Relaxed in a learned potential, the crystal itself gains a little by distorting, which may have lowered this surface energy by up to 0.03 J/m².", "The final run, on a finer mesh than the relaxation's, leaves forces of up to 0.10 eV/Å, so the moves are rough.", "The remaining notes are on the crystal's structure and ground state.", "Another structure of this formula, one from the Materials Project in space group Pbca, lies 76 meV per atom below the crystal.", "By the formula's charges, its Bi has a partly filled s shell, so in the real crystal those ions may split into two valences and open a gap. In our tests BaBiO₃, SrBiO₃ and BiO₂ were metals with one Bi site, but had gaps in lower forms with two."]}, "run_times": {"this_property": ["The learned potential PET-OMat, first guess at the structure, which DFT may not use (16 atoms): 11 s on 4 vCPUs (AMD EPYC).", "The learned potential PET-OMat, screening and relaxations of candidate slabs, 5 runs: from 56 s (at most 112 atoms, 1 face) to 4.8 min (at most 112 atoms, 13 faces) on 16 vCPUs, summing to 13 min.", "r²SCAN relaxation in a fixed cell, 3 runs (cell with vacuum): from 58 s (32 atoms, 36 k-points, 9 steps) to 94 s (64 atoms, 18 k-points, 8 steps) on 16 vCPUs (AMD EPYC), summing to 3.9 min.", "r²SCAN single point, 6 runs: from 41 s (32 atoms, 65 k-points, cell with vacuum) to 1.8 min (64 atoms, 39 k-points, cell with vacuum) on 16 vCPUs (AMD EPYC), summing to 6.0 min.", "r²SCAN single point with band energies (32 atoms, 65 k-points, bands at 21 k-points, cell with vacuum): 62 s on 16 vCPUs (AMD EPYC).", "Together these used 6.4 vCPU-hours.", "These runs were for 3 cuts of its faces together."]}}